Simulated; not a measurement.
{"step": "CH3CHCHCH2* → CH2CHCHCH2* + H*", "face": "Rh(111)", "about": "Part of a network of reactions for the thermal atomic layer deposition of Rh on itself. The slab was cut from the crystal at rev-vdW-DF2's lattice (a = 3.811 Å), and is 6.6 Å thick, with its lowest 50% of atoms held. In rev-vdW-DF2's tests of this slab with Cl, CO and an adatom, a finer k-mesh than the energies' moved an energy of adsorption by up to 0.01 eV (0.6%), a wider cell (where the site was the same) by 0.04 eV (2.1%), and more held layers by 0.06 eV (3.0%), where the percentages are of those energies' mean size. The clean slab has no moment in rev-vdW-DF2, but r²SCAN+rVV10 has a magnetic state that is 3 meV an atom lower, which isn't used.", "method": "Plane-wave PAW DFT in our DFT code. rev-vdW-DF2 made the structures and vibrations, from starts that learned potentials proposed, and r²SCAN+rVV10, optB88-vdW and RPBE are single points on those structures. optB88-vdW is close kin to rev-vdW-DF2, so their agreement shows little, and RPBE has no dispersion, so it binds large fragments too weakly. A star marks what is adsorbed. Each fragment is alone in its cell on a clean face, where a film that grows is crowded and rough. Energies are electronic, with no zero-point energy unless they say so. The slab is Rh64, with its lowest 32 atoms held, in a cell of 1.01 nm² by 22.5 Å, with a dipole correction. Its k-mesh is 2×2 shifted for structures and 3×3 shifted for energies, which are extrapolated from a Gaussian smearing of 0.2 eV. Each energy had a search for lower electronic states. rev-vdW-DF2's also tested for a magnet, and the other methods have spin only where it found one. Wavenumbers are with the slab held still, so by the reduced mass the stretch of a bond to one of its atoms is too low, by up to about half where that atom is much the lighter. Reactants and products are each at their lowest found, and apart, from runs that aren't among those timed here. Atoms count as bonded within 1.22 times the sum of their covalent radii plus 0.1 Å, and hollows of different stacking aren't told apart.", "search": "The learned potential PET-MAD began 18 scans and 40 guesses with the bonds half made, and refined the lowest, which it also tried at 24 other places. Another learned potential climbed from 32 copies of the lowest tops. DFT tried 3 of the lowest paths, and a lower one may exist. Moves between sites and conformers are taken to be faster than the step. One calculator jumped between all these structures, which is the likely cause of any warning on its trajectory's energy.", "known_errors": ["Against 15 barriers of small molecules on Ru, Rh, Ir and NiAl, derived from measurements (three are those of functionals that match molecular beams, one of them RPBE), the mean absolute error was 0.41 eV (46% of the mean size) in rev-vdW-DF2, 0.50 (55%) in r²SCAN+rVV10, 0.35 (39%) in optB88-vdW and 0.16 (18%) in RPBE. On average rev-vdW-DF2 put the 7 from the gas 0.56 eV (77%) too low, the 5 splittings on the surface 0.29 eV (31%) too low and the 3 recombinations 0.28 eV (22%) too high. In rev-vdW-DF2, 29 differences between them of over 0.2 eV (0.87 on average) were 58% off, and 86% had the right sign. So rev-vdW-DF2 missed our pass mark (0.2 eV and 25%, with differences under 50% off and 85% right in sign). RPBE met it. Trends between faces are barely tested. No measured case had a halogen, a precursor or a large ligand, or was on Mo or a silicide.", "A random 162 steps were searched again on PET-MAD alone, about three times as hard and from another seed. In rev-vdW-DF2 its top was over 0.1 eV lower (about 14% of a typical barrier) in 24, and that much higher in 11. Only 10 of the lower ones were converged saddles that lead to the products, and those were at most 0.5 eV lower.", "As a test of the program alone, VASP made r²SCAN+rVV10 single points on the same structures for 1099 steps of smaller fragments without spin. Its barriers differed from our DFT code's by a mean 0.004 eV (0.6% of their mean size), and by at most 0.03."], "outcome": "The top is a saddle that was converged on DFT's forces, with a negative curvature along its mode. DFT relaxations from its two sides gave the structures before and after it. Those could stop at 0.05 eV/Å, so either may be a shelf and no true minimum.", "top_above_the_reactants_eV": {"rev-vdW-DF2": 0.53, "r²SCAN+rVV10": 0.49, "optB88-vdW": 0.63, "RPBE": 0.66, "range": "0.17 eV, 29% of their mean size (0.14 eV without RPBE)"}, "reaction_energy_eV": {"rev-vdW-DF2": -0.21, "r²SCAN+rVV10": -0.31, "optB88-vdW": -0.12, "RPBE": -0.04, "range": "0.27 eV, 159% of their mean size (0.19 eV without RPBE)", "signs": "agree"}, "rates": {"about": "By transition-state theory, at kT/h over the highest in free energy of the top and the two sides, with no tunnelling, diffusion or count of equivalent paths. Where two fragments meet, a constant is per site, and is to be multiplied by both coverages. The adsorbate's atoms vibrate harmonically on a rigid slab, with imaginary modes and those under 50 cm⁻¹ raised to that, which understates the entropy of what is loosely bound.", "°C": [200, 300, 400], "forward": {"rev-vdW-DF2_zero_point_change_to_the_top_eV": -0.12, "rev-vdW-DF2_prefactor_over_the_top_at_300_°C_per_s": "2.2e+12", "log10_rate_constant_per_s": {"rev-vdW-DF2": [8.0, 8.8, 9.4], "r²SCAN+rVV10": [8.4, 9.1, 9.6], "optB88-vdW": [6.9, 7.9, 8.6], "RPBE": [6.6, 7.6, 8.3], "range": [1.8, 1.5, 1.3], "range_without_RPBE": [1.5, 1.2, 1.0]}}, "backward": {"rev-vdW-DF2_zero_point_change_to_the_top_eV": -0.01, "rev-vdW-DF2_prefactor_over_the_top_at_300_°C_per_s": "9.2e+12", "log10_rate_constant_per_s": {"rev-vdW-DF2": [5.2, 6.6, 7.6], "r²SCAN+rVV10": [4.6, 6.1, 7.1], "optB88-vdW": [5.0, 6.5, 7.5], "RPBE": [5.5, 6.9, 7.8], "range": [0.9, 0.8, 0.7], "range_without_RPBE": [0.6, 0.5, 0.5]}}}, "in_rev-vdW-DF2": {"apart": {"CH3CHCHCH2*": "C to 1 Rh (×3)", "CH2CHCHCH2*": "C to 1 Rh (×4)", "H*": "H to 3 Rh"}, "along_the_path": {"before": {"eV_against_the_top_on_the_structures_mesh": -0.52, "parting_C8–H11_Å": 1.1, "bonded": "C to 1 Rh (×3)"}, "top": {"eV_against_the_top_on_the_structures_mesh": 0.0, "parting_C8–H11_Å": 1.34, "bonded": "C to 1 Rh (×4); H to 1 Rh"}, "after": {"eV_against_the_top_on_the_structures_mesh": -0.41, "parting_C8–H11_Å": 2.22, "bonded": "C to 1 Rh (×4); H to 3 Rh"}}, "at_the_top": {"bonds_to_the_slab_Å": {"C1–Rh(s)": [2.17], "C4–Rh(s)": [2.17], "C6–Rh(s)": [2.14], "C8–Rh(s)": [2.29], "H11–Rh(s)": [1.79]}, "own_bonds_Å": {"C1–C4": 1.42, "C4–C6": 1.46, "C6–C8": 1.46, "C8–H11": 1.34}, "bader_charge_e": -0.02, "bader_charges_e": {"C1": -0.1, "C4": -0.07, "C6": -0.07, "C8": -0.08}, "work_function_eV": {"clean": 5.43, "with_it": 4.41}, "d_band_centre_of_the_bonded_atoms_when_clean_eV": -1.77, "largest_move_of_a_slab_atom_Å": 0.26, "wavenumbers_cm-1": "423i 86 100 124 269 306 338 363 436 500 634 728 849 859 883 917 941 1061 1100 1150 1173 1191 1275 1394 1410 1445 1474 2978 2986 2994 3005 3071 3085", "structure_Å": "C1 0.00 0.00 2.24; H2 0.92 -0.49 2.56; H3 -0.92 -0.56 2.45; C4 -0.05 1.42 2.23; H5 0.86 1.99 2.49; C6 -1.30 2.16 2.20; H7 -2.21 1.58 2.40; C8 -1.35 3.59 2.48; H9 -2.27 3.94 2.97; H10 -0.44 4.03 2.89; H11 -1.46 4.41 1.42; Rh(s) 0.05 0.70 0.19; Rh(s) -1.37 3.06 0.25"}}, "run_times": ["a search for a fragment's poses with the learned potential PET-MAD (75 atoms): 402 s on 16 vCPUs (AMD EPYC).", "a search for a step's saddles with the learned potential PET-MAD (75 atoms): 1,228 s on 16 vCPUs (Intel Xeon).", "rev-vdW-DF2 search for a saddle and its ends in our DFT code, with the learned potential PET-MAD choosing the steps (75 atoms): 1,468 s on 16 vCPUs (Intel Xeon).", "rev-vdW-DF2 relaxation of a slab in our DFT code (64 atoms): 27 s on 16 vCPUs (AMD EPYC).", "rev-vdW-DF2 single point on a slab in our DFT code, with a search for lower electronic states, 3 runs (64 to 75 atoms): 21 to 514 s each on 16 vCPUs (AMD EPYC).", "r²SCAN+rVV10 single point on a slab in our DFT code, with a search for lower electronic states, 2 runs (64 to 75 atoms): 103 to 174 s each on 16 vCPUs (AMD EPYC, Intel Xeon).", "optB88-vdW single point on a slab in our DFT code, with a search for lower electronic states, 2 runs (64 to 75 atoms): 43 to 47 s each on 16 vCPUs (AMD EPYC).", "RPBE single point on a slab in our DFT code, with a search for lower electronic states, 2 runs (64 to 75 atoms): 26 to 42 s each on 16 vCPUs (AMD EPYC).", "searches for saddles and their ends with a learned potential, and not DFT (75 atoms): 9 s on one shared H100.", "rev-vdW-DF2 force constants of an adsorbate by finite differences in our DFT code, 2 runs (75 atoms): 471 to 529 s each on 16 vCPUs (AMD EPYC)."]}